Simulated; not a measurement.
{"formula": "SrOsO3", "space_group": "C2/m", "property": "a calculation that gave no result", "of": {"calculation": "magnetocrystalline anisotropy", "settings": {"functional": "r2SCAN", "self-consistent": false}}, "method": {"name": "magnetocrystalline anisotropy, for the crystal as relaxed in r²SCAN", "program": "dft"}, "notes": ["The remaining notes are on the crystal's structure and ground state.", "The magnetic orders were compared without spin–orbit coupling, which is strong on Os, and can change which is lowest.", "r²SCAN can choose the wrong magnetic order, or give one to a crystal that really has none."], "caution": "The crystal's structure or ground state is in some doubt; see the notes after the results.", "structure": {"cell": {"a": 12.936, "b": 5.755, "c": 4.235, "beta": 103.35}, "sites": [["Sr", "4i", 0.1635, 0, 0.2053], ["Os", "4i", 0.4369, 0, 0.2723], ["O", "4g", 0, 0.2832, 0], ["O", "8j", 0.1603, 0.2683, 0.6931]], "relaxed_in": "r²SCAN", "starting_structure": "a calculated one from the Alexandria database"}, "ground_state": {"method": "r²SCAN", "program": "dft", "energy_above_hull_meV_per_atom": 2, "magnetic_order": "antiferromagnetic"}, "notes_on_the_results": {"notes": ["The anisotropy is not settled, since second variation couldn't be solved, and self-consistent runs alone aren't made for an order of so low a symmetry. The finest k-mesh has 30 points, with a smearing of 0.05 eV.", "The remaining notes are on the crystal's structure and ground state.", "Without a U, the gap in r²SCAN of a compound with moments on an open d shell can be several times too narrow."]}, "run_times": {"this_calculation": ["r²SCAN single point with force-theorem magnetic anisotropy, stopped by an error (20 atoms, 30 k-points, spin-polarised): 39 s on 16 vCPUs (Intel Xeon).", "r²SCAN single point (20 atoms, 30 k-points, spin-polarised): 12 s on 16 vCPUs (Intel Xeon).", "pymatgen, Ewald sums of magnetic dipoles: 1 s on 4 vCPUs (Intel Xeon).", "Together these used 14 vCPU-minutes."]}}